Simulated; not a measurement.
{"formula": "KLaS2", "space_group": "R-3m", "property": "point defect", "of": {"defect": "Cl on S's site"}, "method": {"name": "r²SCAN+rVV10 supercell at one k-point, searched from several starting structures in PBEsol, corrected for its size, and set against HSE06's band edges", "program": "VASP 6.6.1, with our DFT code for the band edges and the permittivity, and pydefect 0.10.1 for the correction"}, "notes": ["Charges from +1 to −1 were calculated, in a supercell of 48 atoms whose images lie 11.5 Å apart. There, at one mean-value k-point, away from Γ, VASP relaxed ten defect structures with PBEsol, and then, with r²SCAN+rVV10, the best at each charge that the defect held. A relaxation stops, often at its first step in the second functional, once it is predicted to gain under 4 meV more in the first or 8 meV in the second, and that gain is counted. One that runs out of steps may have up to 50 meV left. The size correction (after Kumagai and Oba) uses a static permittivity of 7.2 to 13.9 by axis.", "The remaining notes are on the crystal's structure and ground state.", "The gap in r²SCAN+rVV10 is typically 20 to 30% too narrow, by our tests."], "caution": "Some of these results are doubtful; see the notes after them.", "structure": {"cell": {"a": 4.273, "c": 21.747}, "sites": [["K", "3a", 0, 0, 0], ["La", "3b", 0, 0, 0.5], ["S", "6c", 0, 0, 0.2374]], "relaxed_in": "r²SCAN+rVV10", "starting_structure": "a measured one from the Crystallography Open Database"}, "values": {"host_band_gap_eV": 3.49, "stable_charges": [1, 0], "transition_levels": [{"charges": "+1/0", "above_valence_band_eV": 3.42, "below_conduction_band_eV": 0.07, "kind": "shallow donor"}], "formation_energy_with_fermi_level_at_valence_band_top_eV": {"+1": -2.17, "0": 1.25}, "formation_energy_with_fermi_level_in_mid_gap_eV": -0.43, "growth_for_these_energies": {"favours_the_defect": "most", "chemical_potentials_from_elements_at_0_K_eV": {"Cl": -3.58, "S": -2.89}, "in_equilibrium_with": ["solid KCl from the Materials Project", "solid LaS from the Materials Project"]}}, "ground_state": {"method": "r²SCAN+rVV10", "program": "our DFT code", "energy_above_hull_meV_per_atom": 0, "magnetic_order": "none"}, "notes_on_the_results": {"notes": ["Aligned by the mean electrostatic potential, HSE06's valence-band top lies 0.34 eV below r²SCAN+rVV10's, and its conduction-band bottom 0.20 eV above r²SCAN+rVV10's, whose gap is 2.95 eV with the supercell's settings. Unless it is said below, a deep level stays put while those edges move, so its depth changes by that edge's shift.", "The level (+1/0) is shallow: no deeper state of its electron was found by a search that began in PBEsol, and a hydrogen-like model with a calculated band mass of 0.67 free-electron masses binds it by roughly 0.072 eV.", "At a charge of +1, it has 3 La at 3.07 Å and 3 K at 3.26 Å, where S had 3 La at 2.91 Å and 3 K at 3.23 Å.", "Much of the conduction-band bottom lies on La, whose 4f levels r²SCAN+rVV10 misplaces, so the defect's levels are less sure than usual. At a charge of −1 the extra electrons spread widely from each of the search's usual starting structures that settled in PBEsol, whose conduction band lies too low. So four distorted starting structures were relaxed again at a k-point where that band lies 0.21 eV higher. None gave a settled structure with those electrons localised in the gap. A DX centre isn't ruled out.", "Cl₂ is taken as no richer than at 1000 K and 1 bar, and all else is at 0 K. With the Fermi level less than 2.17 eV above the valence-band top its energy is below zero, so it would form until it had pushed the Fermi level back.", "Only the nearest neighbours are listed, so longer bonds may be left out. HSE06 often makes so wide a gap too narrow, by a few tenths of an eV or, in the widest, by over 2 eV, so levels may lie further from one edge or both than is given, and one just inside the true gap may be missed. The edges' error also passes into the formation energies of charged states, and of those with a shallow or localised carrier."], "on_the_method": {"known_error": "Twenty donors' levels were 0.15 eV from measured ones on average, but the seven deeper than 0.1 eV were 0.4 off and the worst 1.4; formation energies were 0.5 eV off for Schottky and Frenkel pairs, nearly all in halides, and a like calculation of neutral oxygen vacancies was 0.8 eV off."}}, "run_times": {"this_property": ["Our DFT code, r²SCAN single point, 2 runs (4 atoms): 4 s (108 k-points) and 5 s (392 k-points) on 4 vCPUs (AMD EPYC).", "Our DFT code, r²SCAN single point with band energies, 2 runs (4 atoms, 108 k-points): 5 s (bands at 68 k-points) and 6 s (bands at 8 k-points) on 4 vCPUs (AMD EPYC).", "Our DFT code, HSE06 single point with band energies (4 atoms, 108 k-points, bands at 1 k-point): 20 s on 16 vCPUs (Intel Xeon).", "Our DFT code, r²SCAN single point with band energies (4 atoms, 196 k-points, bands at 4 k-points): 5 s on 4 vCPUs (Intel Xeon).", "Our DFT code, r²SCAN DFPT Γ-point phonons, permittivity and Born charges with their ground state (4 atoms, 108 k-points, further k-points of its own for the field's response): 33 s on 4 vCPUs (Intel Xeon).", "pydefect, finite-size charge corrections, 10 runs: 2 to 3 s each on 4 vCPUs (AMD EPYC), summing to 23 s.", "Its runs, timed or not, include those on the perfect crystal, and any on an element, but not those behind its hull of competing phases."]}}